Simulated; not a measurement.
{"formula": "Ba2HgS5", "space_group": "Pnma", "property": "relaxed structure and ground state", "method": {"name": "LAK", "program": "VASP 6.6.1", "in_general": "The crystal is relaxed with density functional theory in VASP, a plane-wave PAW code, using LAK, a meta-GGA functional, with spin. DFT starts from a learned potential's guess (PET-MAD or PET-OMat) where that lies near the starting structure, and from the starting structure too where the guess goes far. A few collinear magnetic orders are tried wherever a moment survives, and the relaxation keeps the starting symmetry unless such an order lowers it. All this is at 0 K, for perfectly ordered crystals, without zero-point energy, spin–orbit coupling, a Hubbard U or long-range dispersion forces. VASP gives the energies, forces and stresses, and our own optimiser moves the atoms and the cell, with the stress corrected for the finite cutoff."}, "values": {"volume_Å3_per_atom": 29.1, "density_g_per_cm3": 4.53, "formation_energy_eV_per_atom": -1.331, "band_gap_eV": 2.09, "least_direct_gap_eV": 2.09, "magnetic_order": "none"}, "structure": {"cell": {"a": 12.359, "b": 8.826, "c": 8.538}, "sites": [["Ba", "8d", 0.1898, 0.0065, 0.143], ["Hg", "4c", 0.4919, 0.25, 0.982], ["S", "4c", 0.1761, 0.25, 0.4451], ["S", "4c", 0.3065, 0.25, 0.908], ["S", "4c", 0.4722, 0.25, 0.4297], ["S", "8d", 0.0676, 0.5548, 0.8072]], "relaxed_in": "LAK", "starting_structure": "a measured one from the Crystallography Open Database", "before_relaxation": {"space_group": "Pnma", "cell": {"a": 12.19, "b": 8.677, "c": 8.371}, "sites": [["Ba", "8d", 0.1895, 0.0067, 0.1435], ["Hg", "4c", 0.491, 0.25, 0.9878], ["S", "4c", 0.177, 0.25, 0.4436], ["S", "4c", 0.3062, 0.25, 0.9091], ["S", "4c", 0.4736, 0.25, 0.4327], ["S", "8d", 0.0674, 0.5513, 0.8046]]}}, "measured": ["Measured at an unlisted temperature: a = 12.190 Å, b = 8.677 Å and c = 8.371 Å (Islam et al., Inorganic Chemistry, 2014; COD 4338118). The relaxed volume is 5.2% larger. In the measured cell, the relaxed fractional coordinates put every atom within 0.05 Å of its measured place."], "notes_on_the_results": {"notes": ["Relaxed Ba₂HgS₅: space group Pnma, 32 atoms in the primitive cell, 29.10 Å³ per atom, 4.53 g/cm³", "Neighbours: Ba has 9 S at 3.20 to 3.53 Å. Hg has 2 S at 2.36 and 2.38 Å (180° apart) [2 more S at 3.35 Å]. S1 has 1 Hg at 2.36 Å and 4 Ba (2 at 3.28 and 2 at 3.36 Å). S2 has 1 Hg at 2.38 Å and 4 Ba (2 at 3.20 and 2 at 3.27 Å). S3 has 2 S at 2.07 Å (112° apart) and 4 Ba (2 at 3.50 and 2 at 3.53 Å). S4 has 1 S at 2.07 Å and 3 Ba (1 at 3.24, 1 at 3.29 and 1 at 3.34 Å).", "Formation energy: −1.331 eV per atom, from bcc Ba (space group Im-3m), fcc Hg (space group Fm-3m, not its usual form) and orthorhombic S₈ (space group Fddd).", "Magnetism: no moments survive from a start with parallel spins.", "Band gap (LAK): 2.09 eV, direct, at a point near k = (0, 0, 0.42). Here k is in the reciprocal axes of the conventional cell."]}, "run_times": {"this_calculation": ["The learned potential PET-MAD, first guess at the structure, which DFT may not use (32 atoms): 11 s on 4 vCPUs (AMD EPYC).", "VASP, LAK single point, 2 runs (32 atoms): 6.8 min (8 k-points, spin-polarised, light settings) and 8.5 min (24 k-points) on 16 vCPUs (AMD EPYC).", "The learned potential PET-OMat, finite-difference Hessian to precondition DFT's relaxation (32 atoms): 12 s on 4 vCPUs (AMD EPYC).", "VASP, LAK relaxation (32 atoms, 8 k-points, 4 steps): 16 min on 16 vCPUs (AMD EPYC).", "VASP, LAK single point with band energies (32 atoms, 18 k-points, bands at 59 k-points): 44 min on 16 vCPUs (AMD EPYC).", "Together these used 20 vCPU-hours."]}}